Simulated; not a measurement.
{"formula": "PbUO4", "space_group": "Pbcm", "property": "doping limits", "method": {"name": "r²SCAN supercells of the charged native defects, at one k-point, corrected for their size, and set against HSE06's band edges", "program": "VASP 6.6.1, with our DFT code for the band edges and the permittivity, and pydefect 0.10.1 for the correction", "known_error": "Where two crystals' limits differed by 0.75 eV or more, the one with the lower value had reached the higher measured carrier density in 26 of 26 p-type pairs, mostly against three oxides, and 36 of 47 n-type ones, and in wide gaps the limits can be too hopeful by 0.7 eV or more."}, "notes": ["The limits are from vacancies of Pb, U and O; interstitial Pb, U and O; the antisites O on U, O on Pb, U on O, U on Pb, Pb on O and Pb on U. Net charges are in brackets, with any spin. With its electrons paired, each is taken at its usual charges, or, if it has none, at growing charges of both signs, up to one that is too great for it, and beyond 4 only as far as its ions' full charges lead. Unpaired electrons are tried where one of those states has a level for them. A listed state needn't be the defect's stable one anywhere in the gap, and at a high charge may include carriers that the host traps beside it. The supercell has 48 atoms, and its images lie 9.7 Å apart. There, at one mean-value k-point, away from Γ, VASP relaxed 93 defect structures with PBEsol, and then, with r²SCAN, each defect's best at each charge that it held. A relaxation stops, often at its first step in the second functional, once it is predicted to gain under 4 meV more in the first or 8 meV in the second, and that gain is counted. One that runs out of steps may have up to 50 meV left. The size correction (after Kumagai and Oba) uses a static permittivity of 24 to 52 by axis.", "A limit is the Fermi level at which the first of these native defects costs nothing, and says nothing of whether a dopant dissolves or is shallow.", "The remaining notes are on the crystal's structure and ground state.", "Where empty 5f levels set the gap, that in r²SCAN can be far narrower than a hybrid functional's, and we haven't tested it against measurement.", "With spin–orbit coupling a gap in r²SCAN is usually too narrow, so it needn't be nearer the real one than the gap without."], "caution": "Some of these results are doubtful; see the notes after them.", "values": {"host_band_gap_eV": 3.14, "p_type_limit_above_valence_band_eV": 0.8, "n_type_limit_below_conduction_band_eV": 0.5, "growth_for_these_limits": "the best for each doping", "are_only_lower_bounds": true}, "structure": {"cell": {"a": 5.586, "b": 7.98, "c": 8.248}, "sites": [["Pb", "4d", 0.4947, 0.2049, 0.25], ["U", "4a", 0, 0, 0], ["O", "4c", 0.8425, 0.25, 0], ["O", "4d", 0.1357, 0.0395, 0.25], ["O", "8e", 0.2963, 0.0863, 0.5782]], "relaxed_in": "r²SCAN", "starting_structure": "a calculated one from the Materials Project"}, "ground_state": {"method": "r²SCAN", "program": "our DFT code", "energy_above_hull_meV_per_atom": 0, "magnetic_order": "none"}, "notes_on_the_results": {"notes": ["Aligned by the mean electrostatic potential, HSE06's valence-band top lies 0.54 eV below r²SCAN's, and its conduction-band bottom 0.92 eV above r²SCAN's, whose gap is 1.68 eV with the supercell's settings. These values leave out spin–orbit coupling, which narrows the ground state's gap by 0.31 eV. HSE06 can make a gap this wide too narrow, and both limits too hopeful. In our tests the limits were up to 0.7 eV too hopeful in main-group oxides and nitrides, and the gaps fell shortest in salts, while those of titanates and a tantalate were about right. The chemical potentials are bounded by the crystal's competing phases, calculated in our DFT code with r²SCAN at 0 K, and by O₂ at 1000 K and 1 bar, with free energies from CODATA and the NIST-JANAF tables. Any lower form of its own formula is ignored.", "p-type limit: 0.80 eV, counted from the valence-band top into the gap. With the Fermi level there, the O vacancy (2+), U on Pb (3+, spin 1/2) and U on Pb (4+) cost nothing. This is in the growth that favours p-type doping most, with chemical potentials, counted from the elements at 0 K, of −1.75 eV for Pb, −9.88 eV for U and −1.10 eV for O, in equilibrium with O₂ gas at 1000 K and 1 bar.", "In that growth, with the Fermi level at the valence-band top, the formation energies, in the order in which the donors would pin it, are −1.60 eV for the O vacancy (2+), −2.40 eV for U on Pb (3+, spin 1/2), −3.19 eV for U on Pb (4+), −3.76 eV for U on O (8+), −1.71 eV for Pb on O (4+), −2.33 eV for interstitial U (6+), −1.02 eV for interstitial U (5+, spin 1/2), −0.96 eV for U on O (6+, spin 1), −0.64 eV for interstitial Pb (4+), −0.26 eV for Pb on O (3+, spin 1/2), −0.09 eV for the O vacancy (+, spin 1/2), 0.25 eV for U on O (5+, spin 3/2), 0.29 eV for interstitial Pb (3+, spin 1/2), 0.77 eV for interstitial Pb (2+), 8.65 eV for O on U (2+), 4.40 eV for O on Pb (+, spin 1/2) and 8.88 eV for O on U (+, spin 1/2). For O on U (4+), U on O (7+) and Pb on O (2+) there is only a rough estimate from PBEsol, by which each would pin the Fermi level later. Around the O vacancy (2+), one O atom nearby moves 1.2 Å, to lie between two empty sites, and then has 2 U at 2.09 to 2.53 Å and 1 O at 2.54 Å.", "n-type limit: 0.50 eV, counted from the conduction-band bottom into the gap. With the Fermi level there, the Pb vacancy (2−) costs nothing. This is in the growth that favours n-type doping most, with chemical potentials, counted from the elements at 0 K, of −0.68 eV for Pb, −7.75 eV for U and −1.90 eV for O, in equilibrium with solid Pb₃UO₆ from the Materials Project and solid Pb₃U₄O₁₃ (structure by analogy). The limit depends on how stable solid Pb₃U₄O₁₃ really is, for which only a predicted structure was used.", "In that growth, with the Fermi level at the conduction-band bottom, the formation energies, in the order in which the acceptors would pin it, are −1.00 eV for the Pb vacancy (2−), −1.88 eV for Pb on U (4−), −2.57 eV for the U vacancy (6−), −1.30 eV for O on Pb (4−), −0.58 eV for interstitial O (2−), −0.83 eV for Pb on U (3−, spin 1/2), −0.04 eV for Pb on U (2−), 0.14 eV for O on U (6−), 0.35 eV for the U vacancy (5−, spin 1/2), 1.95 eV for O on U (5−, spin 1/2), 3.71 eV for O on U (4−), 1.23 eV for interstitial O (−, spin 1/2), 2.76 eV for O on Pb (2−), 5.15 eV for O on U (3−, spin 1/2), 7.84 eV for O on U (2−, spin 1), 4.53 eV for O on Pb (−, spin 1/2) and 10.07 eV for O on U (−, spin 1/2). For a lower form of O on U (6−) there is only a rough estimate from PBEsol, by which it would pin the Fermi level later. Around the Pb vacancy (2−), its 5 nearest O (at first 2.40 to 2.86 Å away) move about 0.15 Å outwards.", "O on Pb (2+) is left out, since it doesn't hold that charge here, and takes electrons from the valence band or from distant atoms. U on O (2+), U on O (4+), O on U (8−), O on U (7−), O on Pb (3−), U on O (2−), U on O (−), Pb on O (2−) and Pb on O (−) are left out, since each doesn't hold that charge here, and gives electrons to the conduction band or to distant atoms. Whether a defect holds a charge was tested only in PBEsol or r²SCAN, so a state that is left out might be held with the Fermi level between r²SCAN's band edge and HSE06's. The n-type limit lies beyond r²SCAN's own band edge, so such a state could pin the Fermi level sooner. A hole or an electron in a wide orbital that is made of a band's own states is taken to move with that band's edge from r²SCAN to HSE06. The formation energies above include that change, which is 0.54 eV for the U vacancy (5−, spin 1/2).", "A self-trapped electron in the perfect crystal, which isn't counted here, costs nothing with the Fermi level 0.63 eV below the conduction-band bottom, so by this method it pins the Fermi level there first."]}, "run_times": {"this_property": ["Our DFT code, r²SCAN single point (24 atoms, 24 k-points): 27 s on 4 vCPUs (AMD EPYC).", "Our DFT code, HSE06 single point (24 atoms, 36 k-points): 97 s on 16 vCPUs (AMD EPYC).", "Our DFT code, r²SCAN single point with band energies (24 atoms, 54 k-points, bands at 4 k-points): 12 s on 4 vCPUs (AMD EPYC).", "Our DFT code, r²SCAN DFPT Γ-point phonons, permittivity and Born charges with their ground state (24 atoms, 48 k-points, 192-point k-mesh for the field's response in a reduced basis): 17 min on 16 vCPUs (AMD EPYC).", "pydefect, finite-size charge corrections, 131 runs: 1 to 4 s each on 4 vCPUs, summing to 5.1 min.", "Its runs, timed or not, include those on the perfect crystal, and any on an element, but not those behind its hull of competing phases."]}}